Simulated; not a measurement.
{"formula": "KCuF3", "space_group": "I4/mcm", "property": "relaxed structure and ground state", "method": {"name": "vdW-DF2", "program": "VASP 6.6.1", "in_general": "The crystal is relaxed with density functional theory in VASP, a plane-wave PAW code, using vdW-DF2, a nonlocal van der Waals functional, with spin. DFT starts from a learned potential's guess (PET-MAD or PET-OMat) where that lies near the starting structure, and from the starting structure too where the guess goes far. A few collinear magnetic orders are tried wherever a moment survives, and the relaxation keeps the starting symmetry unless such an order lowers it. All this is at 0 K, for perfectly ordered crystals, without zero-point energy, spin–orbit coupling or a Hubbard U. VASP gives the energies, forces and stresses, and our own optimiser moves the atoms and the cell, with the stress corrected for the finite cutoff."}, "values": {"volume_Å3_per_atom": 14.45, "density_g_per_cm3": 3.67, "formation_energy_eV_per_atom": -2.393, "band_gap_eV": 0.45, "least_direct_gap_eV": 0.48, "magnetic_order": "antiferromagnetic", "net_spin_moment_μB_per_formula_unit": 0.0, "largest_atomic_spin_moment_μB": 0.62}, "structure": {"cell": {"a": 5.993, "c": 8.047}, "sites": [["K", "4a", 0, 0, 0.25], ["Cu", "4d", 0, 0.5, 0], ["F", "4b", 0, 0.5, 0.25], ["F", "8h", 0.2294, 0.7294, 0]], "relaxed_in": "vdW-DF2", "starting_structure": "a measured one from the Crystallography Open Database", "before_relaxation": {"space_group": "I4/mcm", "cell": {"a": 5.86, "c": 7.853}, "sites": [["K", "4a", 0, 0, 0.25], ["Cu", "4d", 0, 0.5, 0], ["F", "4b", 0, 0.5, 0.25], ["F", "8h", 0.223, 0.723, 0]]}}, "measured": ["Measured at an unlisted temperature: a = 5.860 Å and c = 7.853 Å (Physics and Chemistry of Minerals 23, 141, 1996; COD 9006349). The relaxed volume is 7.2% larger. In the measured cell, the relaxed fractional coordinates put every atom within 0.06 Å of its measured place."], "notes_on_the_results": {"notes": ["Relaxed KCuF₃: space group I4/mcm, 10 atoms in the primitive cell, 14.45 Å³ per atom, 3.67 g/cm³", "Neighbours: K has 12 F (8 at 2.93 and 4 at 3.00 Å) [KF₁₂ cuboctahedron]. Cu has 6 F (2 at 1.94, 2 at 2.01 and 2 at 2.29 Å) [CuF₆ octahedron, uneven bonds]. F1 has 2 Cu at 2.01 Å (180° apart) and 4 K at 3.00 Å. F2 has 2 Cu at 1.94 and 2.29 Å (180° apart) and 4 K at 2.93 Å. The shortest K–Cu distance is 3.61 Å.", "Formation energy: −2.393 eV per atom, from bcc K (space group Im-3m), fcc Cu (space group Fm-3m) and F₂ molecules.", "Magnetism: antiferromagnetic, with no net moment. Spins are opposed in all of the Cu–Cu pairs at 4.02 Å and in none at 4.24 Å. The spins form alternating (001) layers, 4.0 Å apart. The pairs that F bridges at over 140° are Cu–F–Cu at 4.02 Å (180°), all opposed; and Cu–F–Cu at 4.24 Å (180°), all parallel. The moments within atomic spheres, whose radii are about 0.4 of each atom's shortest bond and so grow with it, are Cu ±0.62, F2 ±0.07 μB.", "This is the lowest state found from eight collinear starts. On the structure relaxed from parallel spins, rougher runs with fewer k-points give the states these energies in meV per Cu, by the share of Cu–Cu pairs that are opposed: this order (1/3 at 4.13 Å), −2.2; half at 4.13 Å, −0.5; parallel, 0; 2/3 at 4.13 Å (0.4 μB on Cu), +11.8; all at 4.13 Å (0.2 μB on Cu), +26. With each relaxed and with the full k-points, this state lies 52 meV per Cu below parallel spins. The list leaves out the state without moments, which lies at +28.", "This order ends lower than in the list, after a relaxation that strains the crystal by up to 2.5% and shifts atoms by up to 0.14 Å.", "Band gap (vdW-DF2): 0.45 eV, indirect. The least direct gap is 0.48 eV. That is in the zone of the magnetic cell, which is twice as large as the crystal's primitive cell and folds its bands."]}, "run_times": {"this_calculation": ["VASP, vdW-DF2 single point, 5 runs (10 atoms, light settings): from 57 s (5×5×5 k-mesh) to 1.8 min (128 k-points, spin-polarised) on 16 vCPUs, summing to 6.9 min.", "VASP, vdW-DF2 single point, 6 runs (20 atoms, spin-polarised): from 70 s (64 k-points, light settings) to 4.1 min (192 k-points) on 32 vCPUs (AMD EPYC), summing to 16 min.", "The learned potential PET-OMat, finite-difference Hessian to precondition DFT's relaxation, 5 runs: from 10 s to 13 s (both of those: 10 atoms) on 4 vCPUs (AMD EPYC), summing to 58 s.", "VASP, vdW-DF2 relaxation, 4 runs (10 atoms): from 3.0 min (5×5×5 k-mesh, 4 steps) to 9.3 min (5×5×5 k-mesh, spin-polarised, 5 steps) on 16 vCPUs, summing to 26 min.", "VASP, vdW-DF2 relaxation (20 atoms, 72 k-points, spin-polarised, 5 steps): 6.2 min on 32 vCPUs (AMD EPYC).", "VASP, vdW-DF2 single point with band energies (20 atoms, 192 k-points, bands at 80 k-points, spin-polarised): 7.8 min on 32 vCPUs (AMD EPYC).", "Together these used 25 vCPU-hours."]}}